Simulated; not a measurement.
{"formula": "CdThTeO6", "space_group": "P-31c", "property": "band gap", "method": {"name": "HSE06, without phonons or spin–orbit coupling, but for the values that name the coupling", "program": "dft", "known_error": "In our tests on crystals other than halides to which it gave 4 to 6 eV, HSE06 missed 14 measured band gaps by 0.4 eV on average, nearly always too narrow, and 28 edges of absorption by as much, either way."}, "notes": ["HSE06's band edges were sought on its k-mesh, at points where the ground state's bands lie at or near their edges, and where its own levels pointed to a narrower gap. So a place that symmetry doesn't fix is usually taken from those bands, and is only rough.", "The change that spin–orbit coupling makes to the gap is from HSE06 made self-consistent with it.", "Coordinates of k are in the reciprocal axes of the conventional cell."], "structure": {"cell": {"a": 5.487, "c": 9.741}, "sites": [["Cd", "2c", "1/3", "2/3", 0.25], ["Th", "2b", 0, 0, 0], ["Te", "2d", "2/3", "1/3", 0.25], ["O", "12i", 0.0496, 0.3735, 0.6363]], "relaxed_in": "r²SCAN", "starting_structure": "a calculated one from the Alexandria database"}, "values": {"band_gap_eV": 4.6, "gap_type": "indirect", "valence_top_at": "near k = (0.17, 0.12, 0.13)", "conduction_bottom_at": "Γ", "least_direct_gap_eV": 4.7, "least_direct_gap_at": "Γ", "band_gap_with_spin_orbit_eV": 4.56, "least_direct_gap_with_spin_orbit_eV": 4.62}, "ground_state": {"method": "r²SCAN", "program": "dft", "energy_above_hull_meV_per_atom": 27, "band_gap_eV": 3.52, "band_gap_with_spin_orbit_eV": 3.5, "magnetic_order": "none"}, "run_times": {"this_property": ["HSE06 single point with band energies, 2 runs (18 atoms, bands at 1 k-point): 27 s (32 k-points) and 40 s (18 k-points) on 16 vCPUs (Intel Xeon).", "HSE06+SOC single point with band energies (18 atoms, 18 k-points, bands at 1 k-point): 54 s on 32 vCPUs (AMD EPYC).", "Together these used 47 vCPU-minutes."]}}